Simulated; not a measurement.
{"formula": "NbMo6Cr", "space_group": "Amm2", "property": "magnetic moments under pressure", "method": {"name": "r²SCAN, from cells of slightly less and more volume with the shape and atoms relaxed, at 0 K", "program": "dft", "known_error": "In our tests of r²SCAN on three strongly magnetic metals, the net moment's fall with pressure was within 12% of the measured one in two of them, but three times too small in YFe₂, and in 29 crystals whose d ln m/d ln V was 1 or more, another meta-GGA found no magnetic order in half, and typically differed by a factor of two in the rest."}, "notes": ["The remaining notes are on the crystal's structure and ground state.", "r²SCAN puts the magnetic metals Cr, Fe and Co too low in energy beside many of their compounds, so one that has been made can seem unstable, most of all where that element is among its competing phases.", "r²SCAN can give a metal moments that are too large, or that the real one lacks, and can choose the wrong order."], "values": {"log_moment_slope_with_log_volume": 6.22, "hydrostatic_bulk_modulus_GPa": 241}, "structure": {"cell": {"a": 4.436, "b": 8.883, "c": 6.281}, "sites": [["Nb", "2a", 0, 0, 0], ["Mo", "2a", 0, 0, 0.4955], ["Mo", "2b", 0.5, 0, 0.7437], ["Mo", "4d", 0, 0.2476, 0.2483], ["Mo", "4e", 0.5, 0.2496, 0.497], ["Cr", "2b", 0.5, 0, 0.2496]], "relaxed_in": "r²SCAN", "starting_structure": "a calculated one from the Alexandria database"}, "ground_state": {"method": "r²SCAN", "program": "dft", "energy_above_hull_meV_per_atom": 74, "magnetic_order": "ferromagnetic"}, "notes_on_the_results": {"notes": ["With 2% less and more volume (steps of 0.02 in ln V), and the shape and atoms relaxed, in the same magnetic order, the pressure changes by +5.05 and −4.61 GPa, which is a bulk modulus of 241 GPa. Each 1% of volume changes a by 0.33%, b by 0.33% and c by 0.33%.", "The integral of the spin density's size, which is 0.39 μB per atom, changes by −12.14% when squeezed and by +12.74% when stretched, so d ln m/d ln V is 6.22. The net moment changes by −0.045 and +0.039 μB per formula unit."]}, "run_times": {"this_property": ["r²SCAN relaxation in a fixed cell, 6 runs (8 atoms, 672 k-points, spin-polarised): from 21 s (1 step) to 34 s (4 steps) on 16 vCPUs (AMD EPYC), summing to 2.7 min."]}}